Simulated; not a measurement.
{"formula": "Y3Ru2Pd", "space_group": "P4/mmm", "property": "Mössbauer parameters", "of": {"nucleus": "99Ru"}, "method": {"name": "r²SCAN", "program": "dft", "known_error": "In our tests its isomer shifts missed 11 measured ones by 0.06 mm/s on average, of a range of 1.9."}, "notes": ["The parameters are for atoms at rest. Velocities are for the γ ray of 89.4 keV. The coupling is eQVzz, for the excited level's tabulated quadrupole moment Q of +231 mb (Stone, IAEA, INDC(NDS)-0833, 2021).", "The isomer shift is against Ru metal, from the density at the nucleus by a straight line that is fitted to the measured shifts of 11 sites. Four of those are complex ions, which we calculated in salts of our own choice. We haven't compared this nucleus's calculated couplings with measured ones."], "caution": "Some of these results are doubtful; see the notes after them.", "values": {"sites": {"Ru": {"isomer_shift_mm_per_s": -0.18, "quadrupole_coupling_mm_per_s": 0.12, "Vzz_1e21_V_per_m2": 1.49, "asymmetry": 0, "Vzz_axis": "along c"}}}, "structure": {"cell": {"a": 3.438, "c": 10.208}, "sites": [["Y", "1a", 0, 0, 0], ["Y", "2g", 0, 0, 0.3252], ["Ru", "2h", 0.5, 0.5, 0.1692], ["Pd", "1d", 0.5, 0.5, 0.5]], "relaxed_in": "r²SCAN", "starting_structure": "a calculated one from the Open Quantum Materials Database"}, "ground_state": {"method": "r²SCAN", "program": "dft", "energy_above_hull_meV_per_atom": 2, "magnetic_order": "none"}, "notes_on_the_results": {"notes": ["At Ru, a coarser mesh of k-points changes the quadrupole coupling by 0.01 mm/s.", "By Löwdin's projections, Ru's d orbitals hold 7.56 electrons, and dxy + dx²−y² − (dxz + dyz)/2 − dz² is −0.03, with z along the axis of Vzz. These counts move charge from anions to cations, so they compare only between sites with like neighbours, and to about 0.03 electron. A positive imbalance makes Vzz more positive, but uneven p orbitals, which aren't counted, often outweigh it."]}, "run_times": {"this_property": ["r²SCAN single point with electric field gradients (6 atoms, 3,240 k-points): 12 s on 16 vCPUs (AMD EPYC).", "r²SCAN single point with electric field gradients (6 atoms, 1,568 k-points): 24 s on 4 vCPUs (AMD EPYC).", "r²SCAN single point (6 atoms, 726 k-points): 19 s on 4 vCPUs (AMD EPYC).", "Together these used 6.1 vCPU-minutes."]}}